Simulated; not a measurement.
{"material": "amorphous SiO₂/largely crystalline HfO₂ with an oxide layer of 50% Ca and 50% Ce, at 10.9×10¹⁴ cations/cm²", "family": "thinner and thicker dipole layers between amorphous silica and largely crystalline hafnia", "design": {"dopant": "Ca", "codopant": "Ce", "share": 50, "cations": 12}, "added_cations_1e14_per_cm2": {"Ca": 5.44, "Ce": 5.44}, "method": "Learned potentials made this structure. NEP89 quenched the two films, and PET-MAD relaxed them, and then, with every mass set to 25 u, melted the middle of the stack at 5000 K, held it at 3200 K for 4.5 ps, cooled it to 1400 K in 9 ps and then to 100 K, and relaxed it. r²SCAN at 500 eV (PAW, Γ point, dipole correction) then relaxed it for up to 12 steps, towards 0.12 eV/Å. Atoms tagged 0 stayed where the potentials put them, and those tagged 2 moved as one body. The undoped stacks' and crystalline oxides' values were calculated beforehand in the DFT code, with the same PAW files. A threshold shift is the vacuum step of a blank, which is the same stack with a layer of HfO₂, less this stack's. The blank's layer has as many cations as this one. What HSE06 adds to the blank is taken from a blank with eight. No cell was tested for whether bonds still join the silica to the hafnia.", "check_against_measurements": "At this dose the method failed its check. With La, Al and Y, mean shifts from the blank were 0.37 V off, where predicting no shift gives 0.29, though the three came out in the measured order. From the stack with no layer, which wasn't the check's zero, they were 0.20 V off. The measured values were interpolated or scaled from other doses, and the other elements and quantities are unchecked at this one. No measured shift was compared for Ca. No measured shift was compared for Ce.", "limits": "There is no silicon channel, gate metal or fixed charge, and the layer was put at the interface by hand. The potentials have no explicit long-range electrostatics. PET-MAD's energies favour large dipoles more than r²SCAN's do, so it probably exaggerates differences between layers. The slab's free faces can set its gap. The melt's height is fixed by an assumed volume for each oxide, which the added thickness mostly repeats.", "note": "This is one small glass. Its step scatters from glass to glass by 0.6 to 1.2 V, depending on the layer, so only the mean of many is a prediction. A state's shares are as the DFT code divides it among the atoms, and another division would give other shares.", "zero_of_the_shifts": "The blank only adds HfO₂ to HfO₂, which should shift nothing, yet its vacuum step lies 0.41 ± 0.05 V from that of the stack with no layer, for an unknown cause. So the zero of these shifts is unsure by about that much, and those from the blank were mostly more negative than the measured ones.", "threshold_shift_of_all_cells_V": {"mean": -0.842, "standard_error": 0.06, "cells": 122, "mean_from_the_stack_with_no_layer": -0.416}, "r2SCAN": {"vacuum_step_hafnia_less_silica_eV": -1.815, "slab_gap_eV": 1.572, "highest_filled_state_shares": {"O": 0.89, "Si": 0.02, "Hf": 0.0, "Ce": 0.07, "Ca": 0.02}, "lowest_empty_state_shares": {"O": 0.03, "Si": 0.0, "Hf": 0.0, "Ce": 0.97, "Ca": 0.0}, "threshold_shift_V": 0.362, "largest_force_left_eV_per_angstrom": 0.085, "dopants": {"Ca": {"effective_coordination_number": 5.09, "oxygen_bond_angstrom": 2.359, "share_of_its_oxygens_on_Si": 0.72, "share_of_its_oxygens_on_Hf": 0.2}, "Ce": {"effective_coordination_number": 5.42, "oxygen_bond_angstrom": 2.258, "share_of_its_oxygens_on_Si": 0.56, "share_of_its_oxygens_on_Hf": 0.3}}, "Si_O_Si_bridges": 38, "oxygens_on_one_Si": 20, "O_O_bonds": 0}, "structure_from_the_learned_potentials": {"cell_angstrom": [10.5, 10.5, 30.0], "elements": "O Si O Si O O Si Si O Si O Si O O O O Si O O O O Si Si O O O Si O O O O O Si O O O O Si O O O O Si O O Si Si Si O O O Si O O Si O O O O O O Si Si O O O O O Si Si Si Si O O O O O Hf O Hf O Hf O O O O Hf O O O Hf O O O Hf Hf O O O O O Hf O O O Hf O O O O O Hf Hf Hf Hf Hf Hf O O Hf O O O O Hf Hf O Hf O O Hf O Hf O O O O Hf Hf Hf O O O O O Ce O O O O Ca O Ce Ce Ca Ca Ce O O O Ca O O Ca Ca O O O Ce O O O Ce O", "tags": "110001111000001110101000011001101010100010010100000011001001111111111100121211121111221212211211111221221222122112122122212212122222111122121211111111111111111111111111111111", "positions_angstrom": [[1.844, 4.162, 17.425], [6.521, 2.877, 10.928], [5.775, 4.204, 5.334], [0.482, 7.724, 5.978], [7.397, 4.171, 7.344], [2.641, 3.527, 9.727], [7.067, 10.488, 11.304], [5.702, 8.747, 13.471], [5.16, 7.223, 13.211], [7.151, 4.893, 5.897], [1.87, 5.605, 8.213], [2.647, 4.184, 8.223], [4.549, 8.046, 6.235], [10.038, 4.964, 7.209], [6.956, 2.597, 9.4], [6.201, 6.176, 10.735], [5.112, 6.697, 9.699], [0.224, 9.252, 5.433], [7.992, 7.826, 9.613], [6.677, 8.81, 7.348], [9.489, 7.814, 12.135], [1.114, 0.074, 5.886], [10.056, 5.0, 5.578], [2.691, 8.866, 8.139], [0.391, 0.531, 7.254], [3.86, 5.674, 9.926], [3.701, 4.282, 10.7], [0.072, 7.45, 7.553], [1.223, 1.496, 5.105], [10.206, 5.763, 9.699], [5.006, 3.426, 10.948], [8.544, 4.627, 5.073], [2.997, 8.896, 9.787], [0.797, 4.043, 5.097], [2.973, 4.645, 12.108], [3.434, 2.932, 5.389], [6.94, 10.216, 9.705], [5.918, 7.465, 6.866], [4.088, 4.281, 7.488], [10.306, 6.548, 5.095], [0.436, 4.968, 15.376], [8.363, 1.619, 7.439], [0.286, 5.98, 8.234], [9.582, 4.408, 17.383], [2.669, 10.062, 5.939], [0.439, 3.856, 16.663], [9.507, 0.617, 8.061], [7.537, 9.067, 8.694], [5.611, 6.534, 8.159], [2.092, 7.518, 5.926], [8.942, 9.605, 8.166], [4.738, 3.371, 6.291], [6.422, 1.427, 11.665], [9.884, 1.108, 9.546], [7.131, 2.637, 7.829], [1.788, 3.089, 7.351], [0.682, 0.207, 12.208], [5.706, 2.26, 7.062], [6.842, 6.506, 5.929], [5.22, 4.538, 13.584], [3.175, 10.28, 10.665], [9.766, 0.677, 12.882], [5.926, 5.988, 13.967], [4.461, 8.153, 9.932], [7.681, 3.81, 11.486], [3.468, 2.443, 13.411], [6.301, 9.316, 12.076], [1.71, 8.166, 10.424], [1.706, 5.965, 14.925], [3.674, 4.023, 13.487], [1.808, 2.898, 5.713], [3.081, 8.616, 6.573], [5.359, 9.005, 17.347], [2.014, 9.09, 24.923], [8.587, 6.72, 15.96], [5.515, 9.088, 24.919], [9.045, 8.13, 21.017], [0.268, 6.955, 20.829], [0.294, 8.281, 19.177], [3.765, 2.69, 24.485], [1.988, 0.29, 21.202], [3.786, 1.726, 20.789], [1.983, 9.751, 17.472], [2.033, 0.024, 14.776], [3.768, 4.16, 23.094], [7.267, 4.159, 23.103], [5.415, 4.368, 19.589], [2.023, 6.647, 24.867], [0.39, 5.656, 19.297], [0.264, 4.163, 23.106], [7.264, 2.686, 24.489], [0.031, 8.477, 15.81], [5.482, 0.279, 21.196], [9.014, 6.646, 24.874], [3.572, 6.902, 20.808], [0.226, 1.673, 20.776], [3.918, 8.506, 19.681], [7.499, 5.959, 13.523], [1.985, 5.529, 21.287], [2.018, 3.838, 24.914], [7.269, 1.434, 22.903], [5.443, 9.837, 19.202], [3.773, 6.688, 22.908], [0.257, 1.437, 22.908], [6.716, 8.346, 19.745], [5.517, 5.277, 23.391], [0.262, 9.408, 23.109], [7.268, 6.686, 22.912], [5.506, 2.858, 21.105], [3.763, 9.408, 23.102], [9.013, 3.837, 24.923], [9.112, 4.287, 19.412], [1.987, 4.216, 19.529], [3.766, 7.939, 24.495], [2.052, 9.596, 19.509], [0.264, 7.942, 24.502], [9.015, 5.278, 23.398], [0.121, 0.298, 19.243], [5.516, 1.394, 24.855], [7.265, 7.938, 24.499], [3.764, 1.433, 22.903], [8.968, 0.325, 21.272], [7.267, 9.406, 23.104], [5.516, 6.644, 24.868], [8.956, 9.583, 19.541], [0.263, 2.69, 24.493], [3.833, 3.195, 19.203], [5.516, 0.022, 23.386], [0.267, 6.689, 22.917], [9.013, 9.089, 24.927], [2.013, 0.025, 23.391], [5.512, 3.836, 24.915], [7.495, 6.848, 20.763], [8.224, 6.196, 18.973], [7.284, 0.443, 19.22], [9.066, 5.492, 21.258], [2.013, 1.398, 24.859], [9.013, 0.026, 23.392], [7.259, 1.776, 20.787], [2.018, 5.279, 23.393], [9.889, 5.023, 12.094], [9.011, 1.395, 24.866], [9.009, 2.818, 20.962], [5.56, 5.824, 21.09], [5.606, 6.233, 15.546], [6.792, 7.344, 17.178], [2.032, 2.794, 21.016], [9.555, 10.442, 14.319], [0.262, 2.365, 16.096], [7.216, 3.45, 19.316], [3.407, 8.917, 15.908], [5.792, 5.568, 18.052], [8.299, 6.138, 11.135], [0.501, 0.169, 16.189], [9.845, 3.055, 10.755], [10.263, 9.372, 10.444], [10.192, 7.016, 17.366], [9.655, 2.263, 12.886], [1.237, 6.854, 13.718], [2.912, 4.83, 14.683], [1.176, 6.35, 11.589], [8.617, 0.003, 11.845], [0.278, 3.057, 19.261], [3.847, 5.297, 16.864], [9.044, 4.158, 13.898], [8.603, 8.731, 17.747], [3.493, 5.692, 19.246], [2.262, 6.803, 16.205], [9.068, 8.096, 14.175], [6.917, 8.678, 14.561], [4.404, 9.618, 13.896], [3.709, 0.484, 19.199], [2.871, 0.397, 12.768], [1.925, 8.086, 21.045]]}, "structure_after_r2SCAN": {"cell_angstrom": [10.5, 10.5, 30.0], "elements": "O Si O Si O O Si Si O Si O Si O O O O Si O O O O Si Si O O O Si O O O O O Si O O O O Si O O O O Si O O Si Si Si O O O Si O O Si O O O O O O Si Si O O O O O Si Si Si Si O O O O O Hf O Hf O Hf O O O O Hf O O O Hf O O O Hf Hf O O O O O Hf O O O Hf O O O O O Hf Hf Hf Hf Hf Hf O O Hf O O O O Hf Hf O Hf O O Hf O Hf O O O O Hf Hf Hf O O O O O Ce O O O O Ca O Ce Ce Ca Ca Ce O O O Ca O O Ca Ca O O O Ce O O O Ce O", "tags": "110001111000001110101000011001101010100010010100000011001001111111111100121211121111221212211211111221221222122112122122212212122222111122121211111111111111111111111111111111", "positions_angstrom": [[1.706, 3.847, 17.449], [6.494, 2.78, 10.943], [5.775, 4.204, 5.334], [0.482, 7.724, 5.978], [7.397, 4.171, 7.344], [2.62, 3.477, 9.705], [6.989, 10.374, 11.292], [5.63, 8.573, 13.413], [5.093, 7.043, 13.138], [7.151, 4.893, 5.897], [1.87, 5.605, 8.213], [2.647, 4.184, 8.223], [4.549, 8.046, 6.235], [10.038, 4.964, 7.209], [6.991, 2.606, 9.413], [6.194, 6.103, 10.705], [5.089, 6.638, 9.69], [0.224, 9.252, 5.433], [8.007, 7.846, 9.636], [6.677, 8.81, 7.348], [9.438, 7.639, 12.154], [1.114, 0.074, 5.886], [10.056, 5.0, 5.578], [2.691, 8.866, 8.139], [0.391, 0.531, 7.254], [3.852, 5.599, 9.937], [3.68, 4.201, 10.692], [0.072, 7.45, 7.553], [1.223, 1.496, 5.105], [10.188, 5.796, 9.697], [4.981, 3.337, 10.933], [8.544, 4.627, 5.073], [2.959, 8.806, 9.781], [0.797, 4.043, 5.097], [2.926, 4.498, 12.106], [3.434, 2.932, 5.389], [6.883, 10.193, 9.683], [5.918, 7.465, 6.866], [4.088, 4.281, 7.488], [10.306, 6.548, 5.095], [0.297, 4.644, 15.386], [8.363, 1.619, 7.439], [0.286, 5.98, 8.234], [9.46, 4.095, 17.427], [2.669, 10.062, 5.939], [0.3, 3.543, 16.683], [9.507, 0.617, 8.061], [7.537, 9.067, 8.694], [5.611, 6.534, 8.159], [2.092, 7.518, 5.926], [8.942, 9.605, 8.166], [4.738, 3.371, 6.291], [6.373, 1.323, 11.656], [9.875, 1.042, 9.566], [7.131, 2.637, 7.829], [1.788, 3.089, 7.351], [0.6, -0.037, 12.22], [5.706, 2.26, 7.062], [6.842, 6.506, 5.929], [5.13, 4.362, 13.602], [3.118, 10.171, 10.701], [9.684, 0.428, 12.9], [5.826, 5.827, 13.956], [4.423, 8.08, 9.943], [7.634, 3.673, 11.602], [3.39, 2.249, 13.399], [6.166, 9.212, 12.024], [1.682, 8.054, 10.412], [1.55, 5.664, 14.957], [3.591, 3.829, 13.472], [1.808, 2.898, 5.713], [3.081, 8.616, 6.573], [5.267, 8.681, 17.38], [1.901, 8.783, 24.957], [8.481, 6.43, 16.013], [5.401, 8.781, 24.952], [8.932, 7.807, 21.035], [0.157, 6.633, 20.864], [0.183, 7.962, 19.203], [3.652, 2.383, 24.519], [1.877, -0.028, 21.231], [3.674, 1.406, 20.821], [1.909, 9.389, 17.496], [1.953, -0.277, 14.788], [3.654, 3.853, 23.128], [7.153, 3.852, 23.137], [5.3, 4.028, 19.601], [1.91, 6.34, 24.901], [0.264, 5.341, 19.326], [0.151, 3.856, 23.14], [7.151, 2.379, 24.523], [-0.103, 8.216, 15.867], [5.376, -0.032, 21.226], [8.901, 6.339, 24.908], [3.468, 6.565, 20.833], [0.117, 1.353, 20.812], [3.821, 8.178, 19.729], [7.408, 5.805, 13.542], [1.874, 5.212, 21.311], [1.905, 3.531, 24.948], [7.155, 1.126, 22.937], [5.337, 9.509, 19.225], [3.66, 6.381, 22.942], [0.144, 1.13, 22.942], [6.558, 7.999, 19.8], [5.404, 4.97, 23.425], [0.149, 9.101, 23.143], [7.154, 6.379, 22.946], [5.388, 2.545, 21.133], [3.65, 9.101, 23.136], [8.899, 3.53, 24.956], [8.983, 3.956, 19.46], [1.867, 3.894, 19.562], [3.653, 7.632, 24.529], [1.961, 9.264, 19.548], [0.151, 7.634, 24.536], [8.901, 4.971, 23.432], [0.023, -0.018, 19.263], [5.402, 1.087, 24.889], [7.151, 7.631, 24.533], [3.65, 1.126, 22.937], [8.863, 0.006, 21.302], [7.153, 9.098, 23.138], [5.403, 6.337, 24.902], [8.865, 9.271, 19.58], [0.15, 2.383, 24.527], [3.708, 2.87, 19.23], [5.402, -0.285, 23.42], [0.153, 6.382, 22.951], [8.899, 8.782, 24.961], [1.9, -0.282, 23.425], [5.399, 3.529, 24.949], [7.377, 6.531, 20.81], [8.047, 5.844, 19.022], [7.183, 0.104, 19.255], [8.957, 5.174, 21.291], [1.9, 1.091, 24.893], [8.9, -0.282, 23.426], [7.142, 1.451, 20.818], [1.904, 4.972, 23.426], [9.861, 4.854, 12.083], [8.897, 1.088, 24.9], [8.891, 2.498, 21.01], [5.446, 5.495, 21.103], [5.446, 6.098, 15.524], [6.685, 6.968, 17.249], [1.922, 2.48, 21.052], [9.483, 10.162, 14.322], [0.143, 2.038, 16.155], [7.103, 3.092, 19.346], [3.36, 8.606, 15.919], [5.662, 5.139, 17.994], [8.284, 6.024, 11.083], [0.426, -0.142, 16.224], [9.814, 2.873, 10.834], [10.176, 9.19, 10.369], [10.114, 6.708, 17.402], [9.594, 2.015, 12.932], [1.08, 6.601, 13.785], [2.788, 4.579, 14.683], [1.118, 6.231, 11.611], [8.535, -0.183, 11.836], [0.16, 2.741, 19.315], [3.708, 4.975, 16.874], [8.855, 3.937, 13.801], [8.467, 8.369, 17.821], [3.38, 5.373, 19.254], [2.072, 6.48, 16.267], [8.978, 7.83, 14.199], [6.864, 8.492, 14.469], [4.325, 9.399, 13.9], [3.602, 0.158, 19.231], [2.765, 0.172, 12.795], [1.82, 7.76, 21.06]]}, "run_times": ["melt and quench of 2 cells with the learned potential PET-MAD, 64 runs (174 atoms): 2,897 to 6,172 s each on 4 vCPUs (AMD EPYC, Intel Xeon).", "r²SCAN relaxation, 128 runs (174 atoms): 492 to 6,508 s each on 16 vCPUs (AMD EPYC, Intel Xeon).", "HSE06 single point, 3 runs (174 atoms): 1,021 to 1,399 s each on 16 vCPUs (Intel Xeon)."]}